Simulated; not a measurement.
{"formula": "Hf3Au", "space_group": "Pm-3n", "property": "electric field gradients and quadrupole couplings", "method": {"name": "r²SCAN", "program": "dft", "known_error": "In our tests on 74 crystals, 83 quadrupole couplings of various elements lay typically 10% from the measured ones, and within 25% four times in five, though small ones can be far off."}, "notes": ["The gradients are for atoms at rest. Vzz is the tensor's principal value of largest size. A coupling is the size of eQVzz/h, for the isotope's tabulated quadrupole moment Q (Stone, IAEA, INDC(NDS)-0833, 2021).", "Spin–orbit coupling is left out, which can move the gradients at and beside Hf and Au. In our tests it moved some heavy elements' by next to nothing, and Bi's in Bi₂Se₃ by over half."], "values": {"sites": {"Hf": {"Vzz_1e21_V_per_m2": 22.5, "asymmetry": 0.0, "Vzz_axis": "along ⟨100⟩ (towards a neighbouring Hf)", "isotope": "177Hf", "quadrupole_coupling_size_MHz": 1832, "highest_NQR_line_MHz": 393}, "Au": {"Vzz_1e21_V_per_m2": 0.0}}}, "structure": {"cell": {"a": 5.44}, "sites": [["Hf", "6c", 0.25, 0, 0.5], ["Au", "2a", 0, 0, 0]], "relaxed_in": "r²SCAN", "starting_structure": "a calculated one from the Open Quantum Materials Database"}, "ground_state": {"method": "r²SCAN", "program": "dft", "energy_above_hull_meV_per_atom": 51, "magnetic_order": "none"}, "notes_on_the_results": {"notes": ["Among the atoms of Hf, Vzz lies along 3 different directions."]}, "run_times": {"this_property": ["r²SCAN single point with electric field gradients, 2 runs (8 atoms): 36 s (1,372 k-points) and 61 s (2,916 k-points) on 4 vCPUs (Intel Xeon)."]}}